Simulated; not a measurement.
{"subject": "A step of wet etching: the Si–Si bond of Si(OH)₃–Si(SiH₃)₃, attacked in water by peracetic acid, as an oxidant, with 3 further water molecules", "context": "The cluster is a free molecule that stands for one site of silicon, with no lattice to hold it. The etchant is met in mixtures of HF, H₂O₂ and acetic acid. Clusters and etchants are crossed systematically, so this needn't be a workable etch, and one step's rate isn't a film's etch rate.", "cluster_smiles": "O[Si:1](O)(O)[Si:2]([SiH3])([SiH3])[SiH3]", "etchant_smiles": "[OH:3][O:4]C(C)=O", "numbered_atoms": "1 is the centre, 2 leaves it, and 3 or an atom like it attacks, and parts from 4. Protons on N, O, S and halogens are free to move, so the names are of the starting forms.", "total_charge": 0, "method": {"search": "A learned potential (OrbMol-v2), with a correction for the solvent that we fitted to DFT, searched at random for the complexes, intermediates and saddles, with protons passing directly or by way of the other molecules. It kept only paths on which the named etchant breaks the named bond, though a water may bind the centre too, and which leave the cluster's other bonds whole. So an attack by another of the molecules, on another bond or on a capping group may be faster. Most of that search ran on a quicker network that we taught to copy the potential, which then refined the lowest. All structures are closed shells, so no path by way of radicals, or of the solid's own electrons and holes, was searched.", "structures_and_vibrations": "B3LYP-D4 in PySCF, in a C-PCM continuum of water with SMD's radii (but at least 2 Å for metals), then converged the lowest candidates, followed each saddle downhill to both its ends by relaxations in short steps, and gave the vibrations, by differences of its forces. Its basis is def2-SVP on H to F, and def2-TZVP on heavier atoms without the main groups' f functions, with diffuse functions on N, chalcogens and halogens. Every structure, vibration and energy here is from DFT or beyond. ", "energies": "Final energies are single points by PySCF, in the def2-TZVPD basis with density fitting, in SMD's continuum of water at 25 °C, with SMD18's radii for Br and I and at least 2 Å for each metal. Elements past Kr have def2's scalar-relativistic core potentials, and there is no other relativity, no spin–orbit coupling and no counterpoise correction. The second continuum is C-PCM, with 1.2 times the van der Waals radii (1.32 Å for H, and at least 2.4 Å for metals) and no surface tensions. The values in a vacuum are on the same structures. There most ions with two or more negative charges don't bind their last electrons, which only the basis holds in. CCSD(T) is a composite estimate of its basis limit in a vacuum, with ωB97M-V's solvation energy added: Hartree–Fock in quadruple zeta, MP2's correlation extrapolated from triple and quadruple zeta (both by PySCF), and Psi4's DLPNO-CCSD(T) less its local MP2 in triple zeta, with its normal cut-offs, but for a tight one on pairs and looser ones on triples. The bases are jun-cc-pV(n+d)Z for H, B to F and Al to Cl, cc-pwCVnZ for the d block, and aug-cc-pwCVnZ less its highest diffuse shell for the heavier p block, with core potentials from Cu on. The d block's outer cores and the heavier p block's d shells are correlated, and other cores are frozen. On 14 small reactions of ours, the local approximation was 0.014 eV (0.6% of their mean size) from canonical CCSD(T) on average, and at most 0.04 eV (3%), and bound every complex a little too weakly.", "charges_and_bond_orders": "Charges, Wiberg's bond orders (both in intrinsic atomic orbitals) and frontier levels are ωB97M-V's in SMD. Atoms are numbered by their lines in that point's own structure, and angles are in degrees.", "free_energies": "A free energy adds to each method's energy the zero-point and thermal terms of a rigid rotor and harmonic oscillator, with Grimme's free-rotor entropy for soft modes, at 1 mol/L. Each state is the lowest arrangement that was found for it, with no symmetry number or entropy of conformers, so values are for one bond. Changes of conformer and of hydrogen bonds, the moves of protons away from an intermediate's centre or within the reactants' and products' complexes, and a metal's uptake of water are all taken to be fast.", "barriers_and_rates": "The barrier is the largest rise in free energy along the path, from the separate reactants, their complex, or any intermediate that is reached before that rise's top. B3LYP-D4, with estimated thermal terms, judges which minima off the path are so reached. But where such a minimum seemed deep enough to raise the barrier, and its way in lay within about 30 kJ/mol of that top, ωB97M-V at 25 °C settles it for all methods. Every method's barrier is along the path that is lowest by ωB97M-V, which needn't be its own lowest. Rates are Eyring's, with no tunnelling or recrossing. The continuum is that of pure water at 25 °C at every temperature, which is a rough stand-in for a hot or concentrated bath, and its own entropy is counted in the energy. Bringing molecules together costs a gas's entropy here, so a barrier from the separate reactants probably grows too fast with temperature, by roughly 15 kJ/mol in 100 K, and these rates give no reliable activation energy."}, "known_errors": "These calculations missed their check against measurements, in every method. On 31 measured rates of molecules in water, ωB97M-V's barriers are 13 kJ/mol (17%) off on average, which is over a hundredfold in rate. It orders 49 of 53 clearly different pairs of molecules' rates rightly, but its differences are about as far off as the measured ones are large. Against 19 etch rates of Si, Ge and their compounds, each taken as one site's barrier, it's 27 kJ/mol (30%) off, and orders only 16 of 21 clear pairs rightly, so it doesn't predict selectivities. Its 22 activation energies are 30 kJ/mol (51%) too low on average. No molecule tested an oxidation, fluoride's attack on Si, or any bond of Si or Ge but Si–O, and nothing tested HfO₂, ZrO₂, a low-k film or any III–V compound but AlN. For Si–Si and Si–H bonds, ωB97M-V's barriers are 4 kJ/mol (5%) off on average against five etch rates of silicon, in baths with no oxidant. In our oxidations by peroxides, ωB97M-V is on average 14 kJ/mol (about 12% of the barrier) above CCSD(T) at 100 highest saddles whose O–O is over 1.7 Å, by up to 49, but on average level with it at 292 shorter ones. So a barrier with a long O–O is probably too high, and its choice between two mechanisms with unlike O–O lengths is unreliable. The products' complex is the lowest oxidised form that was found, which may lie further steps beyond the last saddle. In our own tests, three new searches in place of the one, with an earlier and less thorough way of following them up, moved 102 barriers by 4 kJ/mol (6%) on average, 13 of them by over 10, and by at most 26. Converging and vibrating the structures again in a triple-zeta basis on every atom moved 21 smaller cases' barriers by 1.2 kJ/mol (1.4%) on average, and by at most 4. The forces leave out the grid's response. Adding it, on a finer grid, moved 34 structures' free energies by 0.3 kJ/mol on average (0.4% of a typical barrier), and by at most 3.", "separate_reactants": {"about": "The zero of every level is the cluster alone at 1 mol/L, and the etchant together with its waters at 1 mol/L, each in the continuum.", "cluster": {"centre": "Si2", "centre's_charge": 1.59, "centre's_neighbours": [{"atoms": "Si2–Si5", "group": "Si(Si)(Si)(Si), which leaves", "length_ang": 2.333, "bond_order": 0.87, "charge": -0.3}, {"atoms": "Si2–O1", "group": "OH", "length_ang": 1.648, "bond_order": 0.77, "charge": -0.91, "hydrogen_bonds_accepted": 0, "angle_from_the_leaving_atom": 106}, {"atoms": "Si2–O3", "group": "OH", "length_ang": 1.649, "bond_order": 0.75, "charge": -0.91, "hydrogen_bonds_accepted": 0, "angle_from_the_leaving_atom": 113}, {"atoms": "Si2–O4", "group": "OH", "length_ang": 1.648, "bond_order": 0.74, "charge": -0.91, "hydrogen_bonds_accepted": 0, "angle_from_the_leaving_atom": 114}], "highest_filled_eV": -9.661, "lowest_empty_eV": 0.694, "imaginary_modes_counted_as_real_per_cm": ["22i"]}, "etchant_with_its_waters": {"molecules": "C₂H₄O₃ + 3 H₂O", "highest_filled_eV": -11.032}}, "mechanism": "oxidation in several steps", "lowest_path_found": [{"point": "the reactants' complex", "molecules": "Si₅H₁₂O₃ + C₂H₄O₃ + 3 H₂O", "free_energy_at_25_C_kJ_per_mol": {"ωB97M-V": 14.8, "PBE0-D3(BJ)": 9.2, "r²SCAN-D4": 11.3, "LC-ωPBE-D3(BJ)": 13.6, "ωB97M-V in C-PCM": 25.1}, "energy_without_thermal_terms_by_ωB97M-V_kJ_per_mol": -55.7, "centre": "Si2", "centre's_charge": 1.61, "centre's_neighbours": [{"atoms": "Si2–Si5", "group": "Si(Si)(Si)(Si), which leaves", "length_ang": 2.354, "bond_order": 0.84, "charge": -0.32}, {"atoms": "Si2–O1", "group": "OH", "length_ang": 1.632, "bond_order": 0.79, "charge": -0.93, "hydrogen_bonds_accepted": 0, "angle_from_the_leaving_atom": 113}, {"atoms": "Si2–O3", "group": "OH", "length_ang": 1.645, "bond_order": 0.76, "charge": -0.92, "hydrogen_bonds_accepted": 0, "angle_from_the_leaving_atom": 111}, {"atoms": "Si2–O4", "group": "OH", "length_ang": 1.653, "bond_order": 0.72, "charge": -0.89, "hydrogen_bonds_accepted": 1, "angle_from_the_leaving_atom": 111}]}, {"point": "saddle 1", "what": "Between the two ends of its descents, Si2–O9 forms and H29 moves from O9 to O14.", "unstable_mode_per_cm": "171i", "that_mode_mostly_changes": ["Si2–O9", "O9–H29", "O14–H29"], "free_energy_at_25_C_kJ_per_mol": {"ωB97M-V": 68.5, "PBE0-D3(BJ)": 69.0, "r²SCAN-D4": 57.6, "LC-ωPBE-D3(BJ)": 72.9, "ωB97M-V in C-PCM": 80.2}, "energy_without_thermal_terms_by_ωB97M-V_kJ_per_mol": 3.9, "centre": "Si2", "centre's_charge": 1.57, "centre's_neighbours": [{"atoms": "Si2–Si5", "group": "Si(Si)(Si)(Si), which leaves", "length_ang": 2.351, "bond_order": 0.84, "charge": -0.28}, {"atoms": "Si2–O1", "group": "OH", "length_ang": 1.655, "bond_order": 0.75, "charge": -0.92, "hydrogen_bonds_accepted": 0, "angle_from_the_leaving_atom": 116}, {"atoms": "Si2–O3", "group": "OH", "length_ang": 1.697, "bond_order": 0.65, "charge": -0.94, "hydrogen_bonds_accepted": 0, "angle_from_the_leaving_atom": 101}, {"atoms": "Si2–O4", "group": "OH", "length_ang": 1.678, "bond_order": 0.69, "charge": -0.87, "hydrogen_bonds_accepted": 1, "angle_from_the_leaving_atom": 119}, {"atoms": "Si2–O9", "group": "O(O)", "length_ang": 2.272, "bond_order": 0.22, "charge": -0.49, "hydrogen_bonds_accepted": 1, "angle_from_the_leaving_atom": 79}], "other_changing_bonds": [{"atoms": "O9–H29", "length_ang": 1.363, "bond_order": 0.29}, {"atoms": "O14–H29", "length_ang": 1.098, "bond_order": 0.55}]}, {"point": "intermediate 1", "what": "an adduct", "molecules": "Si₅C₂H₁₅O₆⁻ + H₃O⁺ + 2 H₂O", "free_energy_at_25_C_kJ_per_mol": {"ωB97M-V": 62.6, "PBE0-D3(BJ)": 58.0, "r²SCAN-D4": 43.1, "LC-ωPBE-D3(BJ)": 69.8, "ωB97M-V in C-PCM": 66.4}, "energy_without_thermal_terms_by_ωB97M-V_kJ_per_mol": -13.4, "centre": "Si2", "centre's_charge": 1.56, "centre's_neighbours": [{"atoms": "Si2–Si5", "group": "Si(Si)(Si)(Si), which leaves", "length_ang": 2.377, "bond_order": 0.79, "charge": -0.26}, {"atoms": "Si2–O1", "group": "OH", "length_ang": 1.773, "bond_order": 0.53, "charge": -0.85, "hydrogen_bonds_accepted": 1, "angle_from_the_leaving_atom": 93}, {"atoms": "Si2–O3", "group": "OH", "length_ang": 1.681, "bond_order": 0.69, "charge": -0.88, "hydrogen_bonds_accepted": 1, "angle_from_the_leaving_atom": 121}, {"atoms": "Si2–O4", "group": "OH", "length_ang": 1.693, "bond_order": 0.68, "charge": -0.87, "hydrogen_bonds_accepted": 1, "angle_from_the_leaving_atom": 123}, {"atoms": "Si2–O9", "group": "O(O)", "length_ang": 1.843, "bond_order": 0.5, "charge": -0.54, "hydrogen_bonds_accepted": 0, "angle_from_the_leaving_atom": 80}]}, {"point": "saddle 2", "what": "Between the two ends of its descents, H34 moves from O14 to O1.", "unstable_mode_per_cm": "560i", "that_mode_mostly_changes": ["O14–H34", "O1–H34"], "free_energy_at_25_C_kJ_per_mol": {"ωB97M-V": 54.6, "PBE0-D3(BJ)": 50.5, "r²SCAN-D4": 36.8, "LC-ωPBE-D3(BJ)": 59.6, "ωB97M-V in C-PCM": 56.8}, "energy_without_thermal_terms_by_ωB97M-V_kJ_per_mol": -11.8, "note": "By ωB97M-V, with the thermal terms, it lies under a neighbouring minimum, and so is no barrier from that side.", "centre": "Si2", "centre's_charge": 1.54, "centre's_neighbours": [{"atoms": "Si2–Si5", "group": "Si(Si)(Si)(Si), which leaves", "length_ang": 2.371, "bond_order": 0.81, "charge": -0.26}, {"atoms": "Si2–O1", "group": "OH₂", "length_ang": 1.832, "bond_order": 0.47, "charge": -0.77, "hydrogen_bonds_accepted": 0, "angle_from_the_leaving_atom": 92}, {"atoms": "Si2–O3", "group": "OH", "length_ang": 1.68, "bond_order": 0.7, "charge": -0.88, "hydrogen_bonds_accepted": 1, "angle_from_the_leaving_atom": 120}, {"atoms": "Si2–O4", "group": "OH", "length_ang": 1.68, "bond_order": 0.7, "charge": -0.87, "hydrogen_bonds_accepted": 1, "angle_from_the_leaving_atom": 124}, {"atoms": "Si2–O9", "group": "O(O)", "length_ang": 1.821, "bond_order": 0.52, "charge": -0.54, "hydrogen_bonds_accepted": 0, "angle_from_the_leaving_atom": 82}], "other_changing_bonds": [{"atoms": "O1–H34", "length_ang": 1.205, "bond_order": 0.42}, {"atoms": "O14–H34", "length_ang": 1.216, "bond_order": 0.41}]}, {"point": "intermediate 2", "what": "an adduct", "molecules": "Si₅C₂H₁₆O₆ + 3 H₂O", "free_energy_at_25_C_kJ_per_mol": {"ωB97M-V": 44.6, "PBE0-D3(BJ)": 47.2, "r²SCAN-D4": 37.7, "LC-ωPBE-D3(BJ)": 50.5, "ωB97M-V in C-PCM": 50.1}, "energy_without_thermal_terms_by_ωB97M-V_kJ_per_mol": -26.1, "centre": "Si2", "centre's_charge": 1.54, "centre's_neighbours": [{"atoms": "Si2–Si5", "group": "Si(Si)(Si)(Si), which leaves", "length_ang": 2.366, "bond_order": 0.82, "charge": -0.26}, {"atoms": "Si2–O1", "group": "OH₂", "length_ang": 1.883, "bond_order": 0.41, "charge": -0.72, "hydrogen_bonds_accepted": 0, "angle_from_the_leaving_atom": 91}, {"atoms": "Si2–O3", "group": "OH", "length_ang": 1.679, "bond_order": 0.69, "charge": -0.88, "hydrogen_bonds_accepted": 1, "angle_from_the_leaving_atom": 119}, {"atoms": "Si2–O4", "group": "OH", "length_ang": 1.666, "bond_order": 0.73, "charge": -0.9, "hydrogen_bonds_accepted": 0, "angle_from_the_leaving_atom": 125}, {"atoms": "Si2–O9", "group": "O(O)", "length_ang": 1.81, "bond_order": 0.53, "charge": -0.54, "hydrogen_bonds_accepted": 0, "angle_from_the_leaving_atom": 83}]}, {"point": "saddle 3", "what": "Between the two ends of its descents, Si5–O9 forms, Si2–Si5 breaks, O9–O10 breaks and H17 moves from O1 to O16.", "unstable_mode_per_cm": "421i", "that_mode_mostly_changes": ["O9–O10", "Si5–O9"], "free_energy_at_25_C_kJ_per_mol": {"ωB97M-V": 66.5, "PBE0-D3(BJ)": 56.2, "r²SCAN-D4": 27.6, "LC-ωPBE-D3(BJ)": 84.3, "ωB97M-V in C-PCM": 71.6}, "energy_without_thermal_terms_by_ωB97M-V_kJ_per_mol": 2.5, "centre": "Si2", "centre's_charge": 1.61, "centre's_neighbours": [{"atoms": "Si2–Si5", "group": "Si(Si)(Si)(Si), which leaves", "length_ang": 2.428, "bond_order": 0.67, "charge": -0.22}, {"atoms": "Si2–O1", "group": "OH₂", "length_ang": 1.821, "bond_order": 0.45, "charge": -0.72, "hydrogen_bonds_accepted": 0, "angle_from_the_leaving_atom": 91}, {"atoms": "Si2–O3", "group": "OH", "length_ang": 1.669, "bond_order": 0.7, "charge": -0.89, "hydrogen_bonds_accepted": 1, "angle_from_the_leaving_atom": 117}, {"atoms": "Si2–O4", "group": "OH", "length_ang": 1.664, "bond_order": 0.73, "charge": -0.91, "hydrogen_bonds_accepted": 0, "angle_from_the_leaving_atom": 128}, {"atoms": "Si2–O9", "group": "O(O)", "length_ang": 1.749, "bond_order": 0.6, "charge": -0.55, "hydrogen_bonds_accepted": 0, "angle_from_the_leaving_atom": 72}], "other_changing_bonds": [{"atoms": "O1–H17", "length_ang": 1.028, "bond_order": 0.64}, {"atoms": "Si5–O9", "length_ang": 2.507, "bond_order": 0.15}, {"atoms": "O9–O10", "length_ang": 1.635, "bond_order": 0.73}, {"atoms": "O16–H17", "length_ang": 1.528, "bond_order": 0.19}], "other_imaginary_modes_counted_as_real_per_cm": ["64i"]}, {"point": "the products' complex", "molecules": "Si₅H₁₂O₄ + C₂H₄O₂ + 3 H₂O", "free_energy_at_25_C_kJ_per_mol": {"ωB97M-V": -504.1, "PBE0-D3(BJ)": -483.0, "r²SCAN-D4": -490.1, "LC-ωPBE-D3(BJ)": -495.6, "ωB97M-V in C-PCM": -498.6}, "energy_without_thermal_terms_by_ωB97M-V_kJ_per_mol": -570.6, "centre": "Si2", "centre's_charge": 1.93, "centre's_neighbours": [{"atoms": "Si2–Si5", "group": "Si(O)(Si)(Si)(Si), which leaves", "length_ang": 3.201, "bond_order": 0, "charge": 0.51}, {"atoms": "Si2–O1", "group": "OH", "length_ang": 1.648, "bond_order": 0.71, "charge": -0.9, "hydrogen_bonds_accepted": 1}, {"atoms": "Si2–O3", "group": "OH", "length_ang": 1.63, "bond_order": 0.77, "charge": -0.93, "hydrogen_bonds_accepted": 0}, {"atoms": "Si2–O4", "group": "OH", "length_ang": 1.625, "bond_order": 0.78, "charge": -0.93, "hydrogen_bonds_accepted": 0}, {"atoms": "Si2–O9", "group": "O(Si)", "length_ang": 1.621, "bond_order": 0.72, "charge": -1.0, "hydrogen_bonds_accepted": 0}]}], "barrier": {"at_25_C_kJ_per_mol": {"ωB97M-V": 68.5, "PBE0-D3(BJ)": 69.0, "r²SCAN-D4": 57.6, "LC-ωPBE-D3(BJ)": 84.3, "ωB97M-V in C-PCM": 80.2}, "range_over_the_methods_kJ_per_mol": 26.7, "that_range_as_percent_of_ωB97M-V's_barrier": 39, "by_ωB97M-V_it_runs": "from the separate reactants to saddle 1", "its_parts_by_ωB97M-V_kJ_per_mol": {"energy_in_a_vacuum": 17.4, "the_continuum": -13.6, "zero_point_energy": 5.4, "thermal_enthalpy": -2.6, "minus_T_times_entropy": 61.8}, "the_same_rise_by_the_structures'_B3LYP-D4_kJ_per_mol": 69.2}, "rates": [{"celsius": 25, "barrier_by_ωB97M-V_kJ_per_mol": 68.5, "log10_of_the_rate_per_second_with_1_mol_per_L_of_etchant": {"ωB97M-V": 0.8, "PBE0-D3(BJ)": 0.7, "r²SCAN-D4": 2.7, "LC-ωPBE-D3(BJ)": -2.0, "ωB97M-V in C-PCM": -1.3}, "log10_of_the_dilute_rate_constant_from_the_separate_reactants_by_ωB97M-V_L_per_mol_s": 0.8}, {"celsius": 80, "barrier_by_ωB97M-V_kJ_per_mol": 80.1, "log10_of_the_rate_per_second_with_1_mol_per_L_of_etchant": {"ωB97M-V": 1.0, "PBE0-D3(BJ)": 0.9, "r²SCAN-D4": 2.6, "LC-ωPBE-D3(BJ)": -1.2, "ωB97M-V in C-PCM": -0.7}}], "net_reaction": {"about": "That bond's reaction with the neutral reagent, between separate molecules in the continuum with no explicit water, each at 1 mol/L but for water, which is pure. The path's own products may differ from these, as by taking up water. Against eight measured equilibria, ωB97M-V's net reactions are 28 kJ/mol (109%) too favourable for the four in which HF replaces a borate's OH, and 6 (47%) off on average for the rest.", "smiles": "CC(=O)OO + O[Si](O)(O)[Si]([SiH3])([SiH3])[SiH3] >> CC(=O)O + O[Si](O)(O)O[Si]([SiH3])([SiH3])[SiH3]", "free_energy_at_25_C_kJ_per_mol": {"ωB97M-V": -510.7, "PBE0-D3(BJ)": -483.0, "r²SCAN-D4": -490.5, "LC-ωPBE-D3(BJ)": -500.4, "CCSD(T)": -517.0, "ωB97M-V in C-PCM": -510.8}, "energy_without_thermal_terms_by_ωB97M-V_kJ_per_mol": -517.7}, "other_saddles_or_held_points": {"about": "These are the structures' own B3LYP-D4 energies, with no thermal terms, above the reactants' complex. None is on the paths above.", "list": [{"between": ["the products' complex", "intermediate 1"], "is_a_saddle": true, "energy_kJ_per_mol": 45.8, "changing_bonds_ang": ["Si–Si 2.42", "Si–O 1.78", "Si–O 2.56", "O–O 1.59"]}, {"between": ["the reactants' complex", "intermediate 2"], "is_a_saddle": true, "energy_kJ_per_mol": 78.7, "changing_bonds_ang": ["O–H 1.56", "Si–O 2.72", "O–H 1.02"]}]}, "starts_in_the_search": 6410, "series": ["Si(OH)₃ bound to a larger piece of Si or SiGe, in which what changes is the group that leaves", "Si(OH)₃–Si(SiH₃)₃ with each etchant"], "structures_ang": {"the separate cluster": ["O 1.055 1.815 1.787", "Si 1.538 0.566 0.826", "O 2.734 1.012 -0.218", "O 2.319 -0.607 1.681", "Si -0.396 -0.183 -0.241", "Si -1.214 1.541 -1.603", "Si 0.163 -2.054 -1.537", "Si -1.985 -0.756 1.384", "H 1.712 2.288 2.324", "H 2.545 1.710 -0.863", "H 1.841 -1.051 2.398", "H -2.403 1.085 -2.370", "H -1.605 2.711 -0.773", "H -0.167 1.972 -2.566", "H 0.697 -3.139 -0.672", "H -1.032 -2.569 -2.256", "H 1.200 -1.695 -2.540", "H -2.375 0.446 2.168", "H -1.422 -1.767 2.318", "H -3.204 -1.325 0.751"], "the reactants' complex": ["O 2.889 -0.940 0.051", "Si 1.473 -0.484 0.723", "O 1.505 -1.181 2.213", "O 1.385 1.144 1.000", "Si -0.392 -1.216 -0.512", "Si -1.905 0.526 -0.930", "Si 0.213 -2.212 -2.546", "Si -1.463 -2.881 0.746", "O 0.475 2.056 3.282", "O -0.934 1.900 3.088", "C -1.391 0.666 3.402", "C -2.877 0.595 3.243", "O -0.668 -0.248 3.745", "O 1.526 1.616 -3.258", "O 3.456 -0.199 -2.446", "O 1.087 2.936 -0.890", "H 3.087 -0.686 -0.893", "H 0.818 -0.886 2.847", "H 0.852 1.745 2.398", "H -3.243 -0.022 -1.280", "H -2.056 1.398 0.262", "H -1.438 1.360 -2.068", "H 0.586 -1.193 -3.562", "H 1.364 -3.135 -2.360", "H -0.929 -2.999 -3.086", "H -2.635 -3.417 0.004", "H -0.528 -4.008 1.007", "H -1.939 -2.358 2.052", "H 1.795 2.184 -3.998", "H -3.317 1.573 3.014", "H -3.094 -0.112 2.427", "H -3.307 0.188 4.170", "H 1.249 1.807 0.255", "H 0.727 1.160 -3.568", "H 2.772 0.425 -2.786", "H 3.466 -0.934 -3.077", "H 0.198 3.323 -0.897", "H 1.194 2.509 -1.773"], "saddle 1": ["O -2.573 0.652 -0.768", "Si -1.608 -0.687 -0.655", "O -2.766 -1.870 -1.025", "O -0.590 -1.045 -1.940", "Si -0.979 -1.332 1.516", "Si -0.253 0.394 2.926", "Si -2.901 -2.237 2.517", "Si 0.572 -3.089 1.483", "O 0.035 0.820 -0.214", "O 0.387 1.743 -1.274", "C -0.282 2.900 -1.227", "C 0.265 3.883 -2.218", "O -1.212 3.108 -0.463", "O 2.354 0.046 0.019", "O 2.064 -1.682 -1.882", "O 3.594 2.207 -0.823", "H -2.172 1.500 -0.492", "H -3.660 -1.719 -0.686", "H -1.003 -1.654 -2.574", "H -0.325 -0.063 4.343", "H -1.138 1.581 2.795", "H 1.147 0.814 2.663", "H -4.071 -1.330 2.351", "H -2.689 -2.447 3.974", "H -3.254 -3.549 1.911", "H 1.954 -2.620 1.211", "H 0.200 -4.075 0.432", "H 0.578 -3.799 2.792", "H 1.305 0.368 -0.015", "H -0.569 4.394 -2.719", "H 0.922 3.400 -2.953", "H 0.845 4.634 -1.658", "H 2.390 -0.672 -0.698", "H 2.891 0.833 -0.311", "H 1.088 -1.521 -1.922", "H 2.164 -2.614 -1.634", "H 2.938 2.668 -1.372", "H 4.353 2.062 -1.411"], "intermediate 1": ["O -1.210 -1.197 1.013", "Si -0.131 -0.048 0.201", "O 0.435 -1.283 -0.789", "O 0.744 0.215 1.627", "Si -1.920 1.353 -0.496", "Si -3.777 0.021 -1.017", "Si -1.450 2.762 -2.304", "Si -2.504 2.694 1.334", "O 0.803 1.258 -0.703", "O 2.278 1.270 -0.570", "C 2.919 0.630 -1.556", "C 4.399 0.859 -1.481", "O 2.353 -0.042 -2.404", "O -0.174 -3.265 2.002", "O 1.070 -3.829 -0.168", "O 1.526 -1.807 3.271", "H -1.765 -0.810 1.706", "H 1.011 -0.955 -1.509", "H 1.440 0.885 1.556", "H -4.858 0.819 -1.659", "H -4.347 -0.610 0.204", "H -3.402 -1.068 -1.960", "H -0.856 2.003 -3.437", "H -0.506 3.845 -1.921", "H -2.691 3.413 -2.811", "H -3.705 3.530 1.062", "H -2.798 1.850 2.524", "H -1.385 3.609 1.691", "H 1.295 -1.602 4.190", "H 4.919 -0.076 -1.730", "H 4.709 1.226 -0.495", "H 4.658 1.614 -2.241", "H 0.334 -3.642 1.196", "H -0.676 -2.435 1.594", "H 0.851 -2.919 -0.502", "H 0.613 -4.445 -0.762", "H 1.272 -1.005 2.744", "H 0.526 -2.818 2.599"], "saddle 2": ["O -1.164 -1.015 1.256", "Si -0.092 -0.027 0.146", "O 0.230 -1.386 -0.788", "O 0.917 0.213 1.467", "Si -1.890 1.402 -0.445", "Si -3.266 0.212 -1.923", "Si -1.247 3.400 -1.477", "Si -3.143 1.890 1.475", "O 0.832 1.116 -0.929", "O 2.297 0.964 -0.973", "C 2.738 0.222 -2.000", "C 4.231 0.294 -2.115", "O 2.002 -0.413 -2.736", "O -0.203 -2.838 2.524", "O 1.018 -3.749 0.352", "O 1.514 -1.213 3.728", "H -1.963 -1.374 0.839", "H 0.718 -1.179 -1.610", "H 1.667 0.801 1.293", "H -4.518 0.953 -2.236", "H -3.643 -1.100 -1.328", "H -2.553 -0.052 -3.202", "H -0.643 3.153 -2.812", "H -0.267 4.145 -0.643", "H -2.428 4.287 -1.676", "H -4.143 2.959 1.206", "H -3.877 0.689 1.957", "H -2.259 2.360 2.576", "H 1.167 -0.773 4.519", "H 4.696 0.675 -1.197", "H 4.469 0.976 -2.947", "H 4.619 -0.704 -2.363", "H 0.327 -3.309 1.815", "H -0.703 -1.922 1.902", "H 1.986 -3.772 0.389", "H 0.794 -2.913 -0.129", "H 1.314 -0.602 2.978", "H 0.464 -2.372 3.107"], "intermediate 2": ["O -0.620 -0.842 1.722", "Si 0.293 0.161 0.416", "O 0.611 -1.262 -0.415", "O 1.363 0.551 1.631", "Si -1.668 1.378 -0.108", "Si -2.633 0.402 -2.006", "Si -1.162 3.604 -0.630", "Si -3.214 1.356 1.653", "O 1.020 1.253 -0.831", "O 2.474 1.182 -1.004", "C 2.863 0.379 -2.009", "C 4.333 0.519 -2.269", "O 2.102 -0.351 -2.619", "O 0.866 -2.379 3.206", "O 2.048 -3.202 0.904", "O -2.445 -2.524 0.861", "H -1.326 -1.471 1.376", "H 0.993 -1.109 -1.302", "H 2.070 1.162 1.377", "H -3.892 1.092 -2.399", "H -2.954 -1.032 -1.769", "H -1.689 0.476 -3.154", "H -0.575 3.724 -1.990", "H -0.197 4.170 0.349", "H -2.388 4.449 -0.592", "H -4.342 2.283 1.363", "H -3.783 0.000 1.870", "H -2.575 1.799 2.921", "H -3.323 -2.194 1.111", "H 4.852 1.013 -1.438", "H 4.454 1.128 -3.180", "H 4.758 -0.476 -2.458", "H 1.508 -1.897 3.750", "H -0.039 -1.389 2.353", "H 1.531 -2.559 0.360", "H 1.758 -4.078 0.606", "H -2.462 -2.548 -0.110", "H 1.389 -2.767 2.458"], "saddle 3": ["O -0.420 -1.024 1.786", "Si 0.580 -0.043 0.624", "O 0.927 -1.361 -0.339", "O 1.652 0.232 1.866", "Si -1.346 1.299 0.003", "Si -2.396 0.224 -1.795", "Si -0.895 3.497 -0.648", "Si -2.791 1.347 1.854", "O 1.118 1.222 -0.457", "O 2.706 1.334 -0.829", "C 3.056 0.608 -1.871", "C 4.432 0.962 -2.374", "O 2.347 -0.251 -2.390", "O 0.663 -2.122 3.877", "O -0.760 -3.391 -1.066", "O -2.262 -2.627 1.032", "H -1.180 -1.641 1.471", "H 1.373 -1.085 -1.173", "H 2.347 0.875 1.664", "H -3.457 1.089 -2.380", "H -3.030 -1.055 -1.378", "H -1.403 -0.073 -2.862", "H -0.261 3.535 -1.992", "H 0.015 4.160 0.323", "H -2.145 4.306 -0.716", "H -3.878 2.342 1.643", "H -3.422 0.022 2.086", "H -2.051 1.735 3.085", "H -3.054 -2.142 0.750", "H 4.941 0.047 -2.705", "H 5.027 1.485 -1.614", "H 4.305 1.627 -3.244", "H 1.564 -1.786 4.009", "H 0.031 -1.452 2.589", "H -0.126 -2.663 -0.852", "H -1.119 -3.166 -1.937", "H -1.857 -2.985 0.198", "H 0.770 -3.081 3.762"], "the products' complex": ["O -2.333 -0.272 -0.321", "Si -1.109 -1.170 -0.962", "O -1.083 -2.652 -0.285", "O -1.248 -1.424 -2.561", "Si 1.793 0.171 -0.794", "Si 2.917 -0.305 1.217", "Si 2.812 -1.011 -2.557", "Si 1.827 2.480 -1.226", "O 0.209 -0.283 -0.638", "O -1.453 1.649 1.264", "C -0.744 1.282 2.316", "C -0.074 2.427 3.015", "O -0.629 0.112 2.673", "O -4.202 -1.545 1.078", "O -1.854 -2.309 2.303", "O -0.589 0.632 -4.175", "H -1.815 0.867 0.741", "H -1.303 -2.685 0.679", "H -1.016 -0.674 -3.170", "H 2.639 -1.701 1.648", "H 2.504 0.617 2.306", "H 4.383 -0.155 1.008", "H 2.240 -0.625 -3.875", "H 2.624 -2.476 -2.379", "H 4.269 -0.716 -2.574", "H 0.980 2.789 -2.411", "H 3.216 2.932 -1.503", "H 1.302 3.245 -0.064", "H 0.312 0.489 -4.505", "H 0.715 2.822 2.355", "H 0.369 2.095 3.960", "H -0.796 3.239 3.189", "H -3.508 -1.959 1.641", "H -3.110 -0.743 0.095", "H -1.641 -2.879 3.056", "H -1.432 -1.435 2.485", "H -0.529 1.455 -3.663", "H -4.644 -2.285 0.632"]}, "run_times": ["search by a learned potential (OrbMol-v2) plus a model of solvation (38 atoms): 1,166 s on 32 vCPUs (Intel Xeon).", "convergence of saddles, with the descents to their ends, by B3LYP-D4 in C-PCM water, in PySCF, 5 runs (38 atoms): 1,397 to 2,105 s each on 16 vCPUs (AMD EPYC, Intel Xeon).", "relaxation of the lowest candidates by B3LYP-D4 in C-PCM water, in PySCF, 4 runs (38 atoms): 932 to 1,371 s each on 16 vCPUs (AMD EPYC, Intel Xeon).", "vibrations by B3LYP-D4 in C-PCM water, in PySCF, 14 runs (38 atoms): 823 to 1,740 s each on 32 vCPUs (AMD EPYC, Intel Xeon).", "def2-TZVPD single points in PySCF, in four functionals in SMD water, and in ωB97M-V also in C-PCM and a vacuum, 8 runs (38 atoms): 1,676 to 2,227 s each on 8 vCPUs (AMD EPYC, Intel Xeon).", "search by a learned potential (OrbMol-v2) plus a model of solvation, 3 runs (18 to 21 atoms): 152 to 634 s each on 16 vCPUs (AMD EPYC).", "relaxation of the lowest candidates by B3LYP-D4 in C-PCM water, in PySCF, 2 runs (20 to 21 atoms): 288 to 547 s each on 8 vCPUs (AMD EPYC, Intel Xeon).", "vibrations by B3LYP-D4 in C-PCM water, in PySCF, 3 runs (18 to 21 atoms): 214 to 565 s each on 16 vCPUs (AMD EPYC, Intel Xeon).", "relaxation of the lowest candidates by B3LYP-D4 in C-PCM water, in PySCF, 3 runs (8 to 18 atoms): 30 to 246 s each on 4 vCPUs (AMD EPYC).", "search by a learned potential (OrbMol-v2) plus a model of solvation, 2 runs (8 to 9 atoms): 22 to 279 s each on 4 vCPUs (AMD EPYC).", "vibrations by B3LYP-D4 in C-PCM water, in PySCF, 2 runs (8 to 9 atoms): 50 to 58 s each on 4 vCPUs (AMD EPYC).", "def2-TZVPD single points in PySCF, in four functionals in SMD water, and in ωB97M-V also in C-PCM and a vacuum, 5 runs (8 to 21 atoms): 44 to 1,109 s each on 4 vCPUs (AMD EPYC, Intel Xeon)."]}